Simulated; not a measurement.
{"formula": "V7Cr", "space_group": "I4/mmm", "property": "plasma frequency and Fermi velocity", "method": {"name": "r²SCAN", "program": "The DFT code and BoltzTraP2 26.3.1", "known_error": "In our tests on 28 metals, its plasma frequencies missed the measured ones by 13% in the median and were mostly too high, most of all in the magnets Fe and FeSn, at 1.7 and 2.6 times the measured."}, "notes": ["BoltzTraP2 interpolated the bands from 1183 irreducible k-points. The sums over the Fermi surface are at 300 K, without spin–orbit coupling. The plasma frequency is Drude's, unscreened. All electrons are taken to have one mean free path λ, which isn't calculated. Correlations that make electrons heavier are left out.", "These are the figures of the magnetic order that is given, and can change much with that order.", "The remaining notes are on the crystal's structure and ground state.", "r²SCAN puts the magnetic metals Cr, Fe and Co too low in energy beside many of their compounds, so one that has been made can seem unstable, most of all where that element is among its competing phases."], "caution": "The crystal's structure or ground state is in some doubt; see the notes after the results.", "values": {"plasma_frequency_eV": 6.04, "rms_fermi_velocity_1e5_m_per_s": 3.48, "resistivity_times_mean_free_path_1e-16_ohm_m2": 4.99, "lowest_plasma_frequency_eV": 5.21, "highest_plasma_frequency_eV": 6.41, "resistivity_times_mean_free_path_along_best_axis_1e-16_ohm_m2": 4.35, "resistivity_times_mean_free_path_along_worst_axis_1e-16_ohm_m2": 7.1}, "structure": {"cell": {"a": 4.186, "c": 11.874}, "sites": [["V", "2a", 0, 0, 0], ["V", "4e", 0, 0, 0.2489], ["V", "8g", 0, 0.5, 0.1218], ["Cr", "2b", 0, 0, 0.5]], "relaxed_in": "r²SCAN", "starting_structure": "a calculated one from the Alexandria database"}, "ground_state": {"method": "r²SCAN", "program": "dft", "energy_above_hull_meV_per_atom": 17, "magnetic_order": "antiferromagnetic", "kind_of_order_is_decided_in_this_method": false}, "notes_on_the_results": {"notes": ["The plasma frequency is 6.41 eV in the ab plane and 5.21 along c, with a root mean square of 6.04. On their own k-mesh, these sums have 1.50 states per eV and atom at the Fermi level.", "The resistivity times λ is 4.35 × 10⁻¹⁶ Ω m² in the ab plane and 7.10 along c, with a harmonic mean of 4.99.", "The remaining notes are on the crystal's structure and ground state.", "The magnetic order is undecided, since the lowest states are too close to rank with confidence. DFT often gives a metal weak moments that the real one lacks, so this one's may not be real."]}, "run_times": {"this_property": ["r²SCAN single point with band energies, 8 runs (8 atoms, 864 k-points, spin-polarised): from 21 s (bands at 87 k-points) to 67 s (bands at 592 k-points) on 16 vCPUs (AMD EPYC), summing to 4.4 min.", "BoltzTraP2, band interpolation and Boltzmann transport, 4 runs (8 atoms, 20 bands): from 12 s (87 irreducible k-points) to 22 s (1,183 irreducible k-points) on 4 vCPUs (AMD EPYC), summing to 63 s.", "Together these used 75 vCPU-minutes."]}}